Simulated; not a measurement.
{"formula": "BaSrPdO3", "space_group": "C2/m", "property": "Seebeck coefficient against doping and temperature", "of": {"carriers": "electrons"}, "method": {"name": "Boltzmann equation at a constant relaxation time, on HSE06's bands with spin–orbit coupling, as our own script fitted them to its levels and r²SCAN's", "program": "The DFT code and BoltzTraP2 26.3.1", "known_error": "In our tests on 16 doped crystals with gaps under 1 eV in r²SCAN, it missed 66 measured coefficients by 20 μV/K in the median, and nine in ten by under 70."}, "notes": ["BoltzTraP2 interpolated the bands from 451 k-points that symmetry leaves distinct, and misses further points near the edges by about 1 meV.", "Each mass is that of one parabolic band with as many electrons and the same conductivity or Seebeck coefficient.", "While one sign of carrier conducts, the coefficient depends on how the relaxation time changes with energy, and not on its length. The second set of values has scattering in proportion to the density of states, which in doped crystals missed measurements by more, nearly always falling short, and sometimes had the wrong sign.", "The highest power factor is sought among the dopings of 10¹⁷ to 10²¹ per cm³ that give the coefficient the carriers' own sign, and leave the Fermi level within 0.5 eV of the gap.", "Doping only moves the Fermi level in the static crystal's bands, which is crude at 10²¹ per cm³. Phonon drag and polarons are left out, and whether the crystal can be so doped or so heated isn't calculated."], "caution": "Some of these results are doubtful; see the notes after them.", "values": {"net_doping_per_cm3": [1e+18, 1e+19, 1e+20, 1e+21], "seebeck_coefficient_microvolt_per_K": {"300 K": [-583, -387, -202, -43], "600 K": [-664, -466, -269, -86], "900 K": [-702, -504, -306, -115]}, "seebeck_coefficient_with_scattering_by_density_of_states_microvolt_per_K": {"300 K": [-507, -313, -151, -31], "600 K": [-629, -432, -243, -70], "900 K": [-681, -483, -288, -108]}, "seebeck_coefficient_by_axis_microvolt_per_K": {"best conducting": {"300 K": [-586, -389, -204, -43], "600 K": [-666, -468, -271, -86], "900 K": [-704, -505, -308, -116]}, "second": {"300 K": [-548, -352, -169, -55], "600 K": [-630, -432, -236, -73], "900 K": [-668, -470, -273, -82]}, "third": {"300 K": [-504, -305, -109, -13], "600 K": [-568, -369, -173, -14], "900 K": [-608, -409, -212, -30]}}, "conductivity_over_relaxation_time_1e18_per_ohm_m_s": {"300 K": [0.057, 0.57, 5.6, 52], "600 K": [0.054, 0.54, 5.4, 50], "900 K": [0.052, 0.52, 5.2, 49]}, "conductivity_over_relaxation_time_by_axis_1e18_per_ohm_m_s": {"best conducting": {"300 K": [0.16, 1.6, 16, 150], "600 K": [0.16, 1.6, 16, 150], "900 K": [0.15, 1.5, 15, 140]}, "second": {"300 K": [0.0046, 0.045, 0.41, 2.1], "600 K": [0.0033, 0.032, 0.31, 2.2], "900 K": [0.0027, 0.027, 0.26, 2.0]}, "third": {"300 K": [0.0036, 0.035, 0.25, 0.42], "600 K": [0.0016, 0.016, 0.13, 0.41], "900 K": [0.001, 0.0099, 0.088, 0.37]}}, "fermi_level_above_the_conduction_band_bottom_eV": {"300 K": [-0.1, -0.04, 0.03, 0.19], "600 K": [-0.27, -0.15, -0.02, 0.18], "900 K": [-0.45, -0.27, -0.09, 0.17]}, "conductivity_mass_in_electron_masses": {"300 K": [0.49, 0.49, 0.5, 0.54], "600 K": [0.52, 0.52, 0.52, 0.56], "900 K": [0.54, 0.54, 0.54, 0.58]}, "seebeck_mass_in_electron_masses": {"300 K": [2.0, 2.0, 2.1, 1.5], "600 K": [1.9, 1.9, 1.8, 1.5], "900 K": [1.7, 1.7, 1.7, 1.4]}, "highest_power_factor_over_relaxation_time_1e10_W_per_m_K2_s": {"300 K": 26, "600 K": 51, "900 K": 74}, "doping_at_that_power_factor_per_cm3": {"300 K": 2e+20, "600 K": 3e+20, "900 K": 5e+20}, "seebeck_coefficient_at_that_power_factor_microvolt_per_K": {"300 K": -149, "600 K": -167, "900 K": -170}, "gap_of_these_bands_eV": 2.01}, "structure": {"cell": {"a": 13.551, "b": 4.036, "c": 7.42, "beta": 105.82}, "sites": [["Ba", "4i", 0.1448, 0, 0.0749], ["Sr", "4i", 0.1473, 0, 0.5712], ["Pd", "4i", 0.4994, 0, 0.7402], ["O", "4i", 0.0005, 0, 0.7221], ["O", "4i", 0.3412, 0, 0.6598], ["O", "4i", 0.3433, 0, 0.1838]], "relaxed_in": "r²SCAN", "starting_structure": "a calculated one from the Alexandria database"}, "ground_state": {"method": "r²SCAN", "program": "dft", "energy_above_hull_meV_per_atom": 3, "magnetic_order": "none"}, "notes_on_the_results": {"notes": ["The bands are r²SCAN's, corrected by a fit to HSE06's own levels at 51 k-points. Near the edges the fit misses a point that is left out of it by about 10 meV, on average.", "The bands have a gap of 2.01 eV, against a gap of 0.56 eV in r²SCAN with spin–orbit coupling.", "Within 0.3 eV of their bottom, the conduction bands have minima at the zone-boundary point k = (1, 0, 0) (one valley). Here k is in the reciprocal axes of the conventional cell. Near the valence band's top the fit misses one of HSE06's own levels by 29 meV. Valleys with a barrier of under 15 meV between them count as one.", "The values without an axis are for grains of all orientations side by side. In so low a symmetry the axes are the conductivity's principal ones, which are found anew at each doping and temperature. It can conduct under 5% as well along the second and along the third as it does at best, so the coefficient there is of little use.", "The remaining notes are on the crystal's structure and ground state.", "In our tests on compounds of Rh, Ir, Pd, Pt or Au with oxygen or a halogen, so narrow a gap in r²SCAN was typically 45 to 65% narrower than HSE06's, which may itself be too wide."]}, "run_times": {"this_property": ["r²SCAN+SOC single point with band energies, 7 runs (12 atoms, 108 k-points): from 16 s (bands at 4 k-points) to 46 s (bands at 128 k-points) on 16 vCPUs (AMD EPYC), summing to 3.3 min.", "Gaussian-process model of a hybrid's correction to the bands, 4 runs: 2 to 3 s each on 4 vCPUs, summing to 9 s.", "HSE06+SOC single point with band energies, 3 runs (12 atoms, 25 k-points, light settings): from 62 s to 75 s (both of those: bands at 12 k-points) on 16 vCPUs (AMD EPYC), summing to 3.5 min.", "BoltzTraP2, band interpolation and Boltzmann transport (12 atoms, 9 bands, 451 irreducible k-points): 6 s on 4 vCPUs (Intel Xeon).", "BoltzTraP2, band interpolation and search for valleys (12 atoms, 9 bands, 451 irreducible k-points): 4 s on 4 vCPUs (Intel Xeon).", "Together these used 1.8 vCPU-hours."]}}